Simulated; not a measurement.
{"formula": "CuZnW2O8", "space_group": "P1", "property": "magnetic ground state among collinear orders", "method": {"name": "r²SCAN", "program": "dft", "known_error": "On insulators without a U in our tests, it told rightly whether a magnet has a net moment or is an antiferromagnet in 124 of 135, missed measured ordered moments by 0.4 μB on average, and gave an order to 9 of 22 that really have none. Its competing phases and elements may have used one too. Put on one zero, their energies agreed within 0.13 meV per atom in nine of ten, but about one magnetic run in fifty ended in another state."}, "notes": ["The moments are spins alone, and a site's is that within a sphere whose radius is about 0.4 of its atom's shortest bond.", "A label such as O1 counts that element's sites, in the structure's order.", "The values with spin–orbit coupling rest on a further run, with no atom moved and the spins started along c. All the others leave it out."], "caution": "Some of these results are doubtful; see the notes after them.", "values": {"magnetic_order": "antiferromagnetic", "kind_of_order_is_decided_in_this_method": true, "net_moment_μB_per_formula_unit": 0.0, "site_moments_μB": {"Cu": [0.69, -0.69], "O1": [0.05, -0.05], "O2": [0.05, -0.05], "O6": [0.06, -0.06], "O8": [0.05, -0.05]}, "with_spin_orbit": {"sizes_of_spin_moments_μB": {"Cu": 0.69}}, "without_it_on_the_same_k_points": {"sizes_of_spin_moments_μB": {"Cu": 0.69}}, "list_of_orders": [{"order": "the ground state's order (spins opposed in none of the Cu–Cu pairs at 4.69 Å, all at 4.88 Å and all at 5.81 Å)", "energy_meV_per_magnetic_atom": -2.7}, {"order": "spins opposed in all of the Cu–Cu pairs at 4.69 Å, all at 4.88 Å and none at 5.81 Å", "energy_meV_per_magnetic_atom": -2.3}, {"order": "spins opposed in none of the Cu–Cu pairs at 4.69 Å, none at 4.88 Å and all at 5.81 Å", "energy_meV_per_magnetic_atom": -1.9}, {"order": "spins opposed in all of the Cu–Cu pairs at 4.69 Å, none at 4.88 Å and none at 5.81 Å", "energy_meV_per_magnetic_atom": -1.1}, {"order": "parallel spins", "energy_meV_per_magnetic_atom": 0}]}, "structure": {"cell": {"a": 4.688, "b": 4.884, "c": 5.808, "alpha": 88.83, "beta": 85.09, "gamma": 88.15}, "sites": [["Cu", "1a", 0, 0, 0], ["Zn", "1a", 0.9919, 0.485, 0.6511], ["W", "1a", 0.4917, 0.5083, 0.1599], ["W", "1a", 0.5128, 0.0003, 0.5175], ["O", "1a", 0.2388, 0.149, 0.7252], ["O", "1a", 0.2492, 0.6704, 0.9769], ["O", "1a", 0.289, 0.6886, 0.4508], ["O", "1a", 0.2891, 0.2024, 0.2498], ["O", "1a", 0.7225, 0.3128, 0.4427], ["O", "1a", 0.7217, 0.8235, 0.2225], ["O", "1a", 0.7504, 0.8315, 0.6982], ["O", "1a", 0.7666, 0.3416, 0.9657]], "relaxed_in": "r²SCAN", "starting_structure": "a calculated one from the Materials Project"}, "ground_state": {"method": "r²SCAN", "program": "dft", "energy_above_hull_meV_per_atom": 8}, "notes_on_the_results": {"notes": ["By their coarse meshes of k-points, the list's energies can be several meV off.", "Spins are parallel out to 4.69 Å, and opposed in all of the Cu–Cu pairs at 4.88 Å and in all at 5.81 Å. The spins form alternating (011) layers, 3.8 Å apart.", "This is the lowest state found from nine collinear starts. The list's distances and energies, per Cu, are from rougher runs with fewer k-points, on the structure relaxed from parallel spins. With the full k-points, and relaxed only where that promised a gain, this state lies 2.7 meV per Cu below parallel spins. Relaxing this order promised next to no gain, so its structure is the one to which the parallel start relaxed. The list leaves out further states, from −0.9 up.", "Without a U, the gap in r²SCAN of a compound with moments on an open d shell can be several times too narrow."]}}